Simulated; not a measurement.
{"formula": "BaMnCoAs2", "space_group": "I-4m2", "property": "electric field gradients and quadrupole couplings", "method": {"name": "r²SCAN", "program": "dft", "known_error": "In our tests on 74 crystals, none a known magnet or with a U, 83 quadrupole couplings lay typically 10% from the measured ones, but small ones can be far off, and in four salts with nearly degenerate d orbitals Fe's Mössbauer splittings were mostly 1.6 to 3 times too large."}, "notes": ["The gradients are for atoms at rest. Vzz is the tensor's principal value of largest size. A coupling is the size of eQVzz/h, for the isotope's tabulated quadrupole moment Q (Stone, IAEA, INDC(NDS)-0833, 2021).", "The remaining notes are on the crystal's structure and ground state.", "r²SCAN puts the magnetic metals Cr, Fe and Co too low in energy beside many of their compounds, so one that has been made can seem unstable, most of all where that element is among its competing phases.", "r²SCAN can give a metal moments that are too large, or that the real one lacks, and can choose the wrong order."], "caution": "Some of these results are doubtful; see the notes after them.", "values": {"sites": {"Ba": {"Vzz_1e21_V_per_m2": 5.94, "asymmetry": 0.32, "isotope": "137Ba", "quadrupole_coupling_size_MHz": 33.9, "highest_NQR_line_MHz": 17.2}, "Mn": {"Vzz_1e21_V_per_m2": 2.44, "asymmetry": 0.29, "isotope": "55Mn", "quadrupole_coupling_size_MHz": 19.5, "highest_NQR_line_MHz": 5.75}, "Co": {"Vzz_1e21_V_per_m2": -1.92, "asymmetry": 0.25, "isotope": "59Co", "quadrupole_coupling_size_MHz": 19.5, "highest_NQR_line_MHz": 4.15}, "As": {"Vzz_1e21_V_per_m2": -6.11, "asymmetry": 0.67, "Vzz_axis": "at right angles to c", "isotope": "75As", "quadrupole_coupling_size_MHz": 45.9, "highest_NQR_line_MHz": 24.6}}}, "structure": {"cell": {"a": 4.069, "c": 13.275}, "sites": [["Ba", "2a", 0, 0, 0], ["Mn", "2c", 0, 0.5, 0.25], ["Co", "2d", 0, 0.5, 0.75], ["As", "4e", 0, 0, 0.3559]], "relaxed_in": "r²SCAN", "starting_structure": "a calculated one from the Open Quantum Materials Database"}, "ground_state": {"method": "r²SCAN", "program": "dft", "energy_above_hull_meV_per_atom": 41, "magnetic_order": "antiferromagnetic"}, "notes_on_the_results": {"notes": ["By Löwdin's projections, As's p orbital along the axis of Vzz holds 1.42 electrons, and the two across it 1.35 each on average. These counts move charge from anions to cations, so they compare only between sites with like neighbours, and to about 0.03 electron. In our tests an imbalance of under 0.2 electron followed the gradient poorly.", "At Ba, Mn and Co, a coarser mesh of k-points may change the gradient by up to a quarter, or by 0.04 × 10²¹ V/m² where it is small.", "The gradients are those of the magnetic state, whose order, uneven filling of the orbitals or slight distortion can give a site a gradient or an asymmetry that the structure's symmetry forbids. Where it makes a site's atoms differ, the largest is given. Vzz runs from −6.11 to +3.10 at As and from −5.39 to +5.94 at Ba. An NQR line leaves out the hyperfine field of that order, which would split it.", "The remaining notes are on the crystal's structure and ground state.", "In its magnetic order, a distortion strains the crystal by up to 1.0% and shifts atoms by up to 0.08 Å, which is averaged out in the structure that is given."]}, "run_times": {"this_property": ["r²SCAN single point with electric field gradients, 2 runs (20 atoms, spin-polarised): 99 s (240 k-points) and 3.1 min (480 k-points) on 16 vCPUs (AMD EPYC).", "r²SCAN single point (20 atoms, 288 k-points, spin-polarised): 3.1 min on 16 vCPUs (AMD EPYC).", "Together these used 2.1 vCPU-hours."]}}